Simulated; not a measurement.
{"formula": "ZrFe6Ge6", "space_group": "Immm", "property": "magnetic ground state among collinear orders", "method": {"name": "r²SCAN", "program": "dft", "known_error": "On metals of V to Ni other than oxides and halides in our tests, it told rightly whether a magnet has a net moment or is an antiferromagnet in 82 of 96, made strong magnets' net moments 14% too large on average, and gave moments to 13 of 22 that have no magnetic order. Its competing phases and elements may have used any of our builds. Put on one zero, their energies agreed within 0.13 meV per atom in nine of ten, but about one magnetic run in fifty ended in another state."}, "notes": ["The moments are spins alone, and a site's is that within a sphere whose radius is about 0.4 of its atom's shortest bond.", "A label such as Fe1 counts that element's sites, in the structure's order.", "r²SCAN puts the magnetic metals Cr, Fe and Co too low in energy beside many of their compounds, so one that has been made can seem unstable, most of all where that element is among its competing phases.", "Plain r²SCAN's moments in the antiferromagnetic metals that we tested were about right where the measured ones are large, but 1 to 2 μB too high where those are about 2 μB or less. Plain r²SCAN also gives moments, small or large, to many metals that have no magnetic order."], "caution": "Some of these results are doubtful; see the notes after them.", "structure": {"cell": {"a": 5.084, "b": 8.09, "c": 8.792}, "sites": [["Zr", "2a", 0, 0, 0], ["Fe", "4h", 0, 0.2455, 0.5], ["Fe", "8k", 0.25, 0.25, 0.25], ["Ge", "4g", 0, 0.3419, 0], ["Ge", "4i", 0, 0, 0.3305], ["Ge", "4j", 0.5, 0, 0.1618]], "relaxed_in": "r²SCAN", "starting_structure": "a calculated one from the Alexandria database"}, "values": {"magnetic_order": "antiferromagnetic", "kind_of_order_is_decided_in_this_method": true, "net_moment_μB_per_formula_unit": 0.0, "site_moments_μB": {"Fe1": [2.52, -2.52], "Fe2": [2.52, -2.52]}, "list_of_orders": [{"order": "the ground state's order (spins opposed in none of the Fe1–Fe2 pairs at 2.53 Å, all of the Fe1–Fe1 pairs at 4.01 Å and none of the Fe2–Fe2 pairs at 4.38 Å)", "energy_meV_per_magnetic_atom": -9.5}, {"order": "parallel spins", "energy_meV_per_magnetic_atom": 0}, {"order": "spins opposed in half of the Fe1–Fe2 pairs at 2.53 Å, none of the Fe1–Fe1 pairs at 4.01 Å and all of the Fe2–Fe2 pairs at 4.38 Å", "energy_meV_per_magnetic_atom": 123}, {"order": "spins opposed in all of the Fe1–Fe2 pairs at 2.53 Å, all of the Fe1–Fe1 pairs at 4.01 Å and none of the Fe2–Fe2 pairs at 4.38 Å", "energy_meV_per_magnetic_atom": 204}]}, "ground_state": {"method": "r²SCAN", "program": "dft", "energy_above_hull_meV_per_atom": 17}, "notes_on_the_results": {"notes": ["By their coarse meshes of k-points, the list's energies can be several meV off.", "The crystal lies 17 meV per atom above another structure of this formula, one from the Materials Project in space group P6/mmm.", "Spins are parallel out to 2.54 Å, and opposed in all of the Fe1–Fe1 pairs at 3.97 Å and in all of the Fe2–Fe2 pairs at 4.05 Å. The spins form alternating (010) layers, 4.0 Å apart.", "This is the lowest state found from 19 collinear starts. The list's distances and energies, per Fe, are from rougher runs with fewer k-points, on the structure relaxed from parallel spins. With the two compared states relaxed and with the full k-points, this state lies 14.0 meV per Fe below parallel spins. The list leaves out further states, from +123 up."]}}